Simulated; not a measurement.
{"formula": "Ba3In2Al3", "space_group": "P6_3/mmc", "property": "relaxed structure and formation energy", "method": {"name": "r²SCAN", "program": "dft", "known_error": "On alloys and other crystals with few anions or none in our tests, it missed measured formation enthalpies by 0.05 eV per atom and volumes by 1.5% on average. Its competing phases and elements may have used any of our builds. Put on one zero, their energies agreed within 0.13 meV per atom in nine of ten, but about one magnetic run in fifty ended in another state."}, "notes": ["A learned potential took the relaxation's first steps, and DFT finished it. No distortion of lower symmetry was looked for, except any that an order of spins or orbitals brings, so the crystal may be unstable against one.", "The hull is built from a list of measured and predicted phases of these elements, in the same method. Most of those were relaxed by a learned potential and then loosely by DFT, which in a few left the potential's cell as it was.", "The states at the Fermi level are averaged over about 0.1 eV.", "A label such as Ba1 counts that element's sites, in the structure's order.", "The formation energy is relative to bcc Ba, tetragonal In and fcc Al.", "Our list of phases has no other structure of this formula, so none was compared."], "structure": {"cell": {"a": 6.153, "c": 15.094}, "sites": [["Ba", "2a", 0, 0, 0], ["Ba", "4f", "1/3", "2/3", 0.1288], ["In", "4f", "1/3", "2/3", 0.6104], ["Al", "6h", 0.8495, 0.699, 0.25]], "relaxed_in": "r²SCAN", "before_relaxation": {"source": "a guess, made by putting other elements into another crystal's structure, and relaxing or resizing it with learned potentials", "space_group": "P6_3/mmc", "cell": {"a": 6.145, "c": 15.059}, "sites": [["Ba", "2a", 0, 0, 0], ["Ba", "4f", "1/3", "2/3", 0.1283], ["In", "4f", "1/3", "2/3", 0.609], ["Al", "6h", 0.849, 0.698, 0.25]]}}, "values": {"formation_energy_eV_per_atom": -0.43, "energy_above_hull_meV_per_atom": 5, "cohesive_energy_eV_per_atom": 3.14, "band_gap_eV": 0.0, "states_at_fermi_level_per_eV_per_atom": 0.41, "unenhanced_sommerfeld_coefficient_mJ_per_K2_per_mol_of_atoms": 0.96, "density_g_per_cm3": 4.85, "volume_Å3_per_atom": 30.93, "magnetic_order": "none", "dimensions_of_bonding": 3, "is_polar": false, "nearest_neighbours_Å": {"Al–Al": 2.78, "In–Al": 2.87, "Ba–In": 3.56}, "neighbours": {"Ba1": "6 In at 3.92 Å, 6 Ba at 4.05 Å and 6 Al at 4.10 Å", "Ba2": "4 In (3 at 3.56 and 1 at 3.61 Å), 6 Al at 3.58 Å and 4 Ba (1 at 3.66 and 3 at 4.05 Å)", "In": "3 Al at 2.87 Å and 7 Ba (3 at 3.56, 1 at 3.61 and 3 at 3.92 Å)", "Al": "2 Al at 2.78 Å, 2 In at 2.87 Å and 6 Ba (4 at 3.58 and 2 at 4.10 Å) [2 more Al at 3.37 Å]"}, "lowest_mixture_of_other_formulas": [{"formula": "Ba21Al40", "space_group": "P31m", "share_of_atoms": 0.572, "formation_energy_eV_per_atom": -0.298, "structure_is_from": "the Materials Project"}, {"formula": "BaIn2", "space_group": "Imma", "share_of_atoms": 0.216, "formation_energy_eV_per_atom": -0.655, "structure_is_from": "the Materials Project"}, {"formula": "BaIn", "space_group": "Cmcm", "share_of_atoms": 0.212, "formation_energy_eV_per_atom": -0.579, "structure_is_from": "the Materials Project"}], "energy_above_that_mixture_meV_per_atom": 5}, "notes_on_the_results": {"notes": ["The relaxed crystal is itself among the listed phases, one built by analogy with a form of Ba₃Ga₂Al₃.", "No moments survive from a start with parallel spins."]}, "run_times": {"relaxation_and_ground_state": ["The learned potential PET-MAD, first guess at the structure, which DFT may not use (16 atoms): 13 s on 4 vCPUs (Intel Xeon).", "r²SCAN single point, 2 runs (16 atoms): 11 s (108 k-points, light settings) and 15 s (32 k-points, spin-polarised) on 4 vCPUs (AMD EPYC).", "r²SCAN single point, 2 runs (16 atoms): 8 s (108 k-points, spin-polarised, light settings) and 9 s (256 k-points) on 16 vCPUs (AMD EPYC).", "r²SCAN relaxation (16 atoms, 108 k-points, 4 steps): 11 s on 16 vCPUs (AMD EPYC).", "r²SCAN single point with band energies (16 atoms, 147 k-points, bands at 72 k-points): 15 s on 16 vCPUs (AMD EPYC).", "Together these used 14 vCPU-minutes."]}}